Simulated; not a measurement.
{"material": "A free film of monoclinic (P2₁/c) ZrO2 with (001) faces, 6 layers of cations thick, in a 2×1 cell, at its crystal's own lattice, bare, doped with 1 × (1 Ba for Zr and 1 O vacancy) in the cell", "series": ["A free film of ZrO2, 6 layers of cations thick, with 4 in each, at its crystal's own lattice, doped with 1 × (1 Ba for Zr and 1 O vacancy) in the cell. What changes is the phase and its face.", "A free film of monoclinic (P2₁/c) ZrO2 with (001) faces, 6 layers of cations thick, in a 2×1 cell, at its crystal's own lattice, bare, doped with 1 × (a dopant's neutral group) in the cell. What changes is the dopant.", "A free film of a compound in the phase monoclinic (P2₁/c) with (001) faces, 6 layers of cations thick, in a 2×1 cell, at its crystal's own lattice, bare, doped with 1 × (1 Ba for the host's cation and 1 O vacancy) in the cell. What changes is the compound."], "method": "Plane-wave PAW DFT in VASP 6.6.1, with static nuclei and a 600 eV cutoff, on a neutral periodic film of Zr23BaO47 with 14 Å of vacuum and a dipole correction. It was cut from the crystal's r²SCAN+rVV10 structure (indexed on a cell of 5.130, 5.234 and 5.291 Å at 90.0°, 99.1° and 90.0°), with a face of 10.259 × 5.234 Å at 90.0°. Energies are on a 1×2 k-mesh that is shifted off Γ. Levels are on a 1×2 one with Γ, which can miss a band's edge, and so are HSE06's energies, as differences from r²SCAN+rVV10's. One-shot HSE06 is HSE06's energy and levels on r²SCAN+rVV10's orbitals, without self-consistency. There is no vibrational energy, substrate or electrode. The cell has 24 cation sites, 4 in each layer, so the dopants aren't dilute. At each depth the learned potential PET-MAD, with an electrostatic term of ours, searched their sites and surroundings, from the undoped film's r²SCAN+rVV10 structure. The dopants stay in the named layers of cations, or for an anion beside them, and anything that only balances their charge may lie about a layer further. The middle is only 2 layers under a face's, so it isn't the bulk. It is both central layers, which dopants may share, so the sign of the vacuum's step there can depend on which the search took. r²SCAN+rVV10 relaxed the lowest few, with every atom free and steps from PET-MAD, and the other functionals' values are single points on the lowest that keeps the phase, or failing that the lowest. For the solution energy the undoped film takes up 1 cation of rock-salt BaO and gives off 1 cation of monoclinic ZrO2. By our own mark, a doped film keeps its phase if the bonds of the half of its cations that lie furthest from the dopants are, as vectors, within 0.16 Å of the undoped film's on average.", "known_errors": ["r²SCAN+rVV10's segregation energies, against 4 estimated from annealed surfaces (Y in ZrO2 and Al2O3, Ca in MgO and Mg in Al2O3): 143% off on average (our mark is 50%), and 3 are too large in size; 4 of 4 have the right sign. This missed our marks. Their trends across dopants, and the solution energies, are unchecked.", "The crystals' ionisation energies in HSE06, one-shot or self-consistent, against 9 from photoemission on oxides and GaN: 7% off on average (our mark is 10%), and 3 are too large in size; the changes between them are 71% off (mark 50%), and 24 of 27 go the right way. This missed our marks.", "A search with twice the effort, from another seed, found a lower form, by over 0.05 eV a cell, in 3 of 35 of the dopants' depths that keep their phase. The largest gain was 1.05 eV a cell, or 70% of their mean solution energy.", "In PBEsol, Quantum ESPRESSO's energies for each area differ from VASP's by 1.1% on average, in 82 of our bare films.", "On average over the 319 of our bare ZrO2 films that had both, one-shot HSE06 differs from self-consistent HSE06 by 0.2% in the energy for each area, +0.05 eV (+0.6%) in the ionisation energy and +0.12 eV (+2.4%) in the gap.", "A dopant's own empty level may be further off. One-shot gaps are wider than self-consistent ones by 10% in TiO2, 32% in CeO2, and within 5% of them in our other compounds that had both.", "A doped film often has several nearly tied forms, and which is lowest can change the vacuum's step by 1 eV, or as much as its whole size."], "doubts": ["Some of these results are doubtful; see the notes after them."], "thickness_at_the_crystal's_density_nm": 1.57, "segregation_energy_eV_per_Ba": {"about": "The film's energy with the dopants there, over that with them in its middle.", "in the top layer": {"r²SCAN+rVV10": -2.906, "r²SCAN": -2.908, "PBEsol": -2.648, "LDA": -2.784, "one-shot HSE06": -2.901, "methods_agree_on_the_sign": "yes"}, "in the second layer": {"r²SCAN+rVV10": -0.809, "r²SCAN": -0.866, "PBEsol": -0.735, "LDA": -0.607, "one-shot HSE06": -0.911, "methods_agree_on_the_sign": "yes"}}, "about_the_edges": "Against the vacuum beside each face. The film's own edges are its last filled and first empty levels, wherever in the film they lie.", "the_undoped_film's_own_edges_eV": {"r²SCAN+rVV10": {"top": {"ionisation_energy": 8.11, "electron_affinity": 3.84}, "bottom": {"ionisation_energy": 8.11, "electron_affinity": 3.84}, "gap": 4.27}, "one-shot HSE06": {"top": {"ionisation_energy": 8.86, "electron_affinity": 3.36}, "bottom": {"ionisation_energy": 8.87, "electron_affinity": 3.37}, "gap": 5.5}}, "about_the_sites": "Coordinations are Hoppe's effective ones, with their weighted bond lengths, and charges are Bader's. A vacancy's place is the undoped film's O site that is left over when the others are paired with the doped film's anions. Those often move so that two or more sites share the vacancy, and another of them, a few Å away, could then as well have been given.", "with_the_dopants": {"in the top layer": {"search": "PET-MAD relaxed 580 starts, of which 0 left the phase, and r²SCAN+rVV10 relaxed 3. Of PET-MAD's starts, 8 came from the forms that like dopants or hosts take. The others ended +0.25 and +0.35 eV from this one.", "r²SCAN+rVV10_change_in_the_bonds_far_from_them_A": 0.04, "that_change_in_each_layer_from_the_top_A": [0.75, 0.3, 0.12, 0.06, 0.04, 0.03], "solution_energy_eV_per_Ba": {"r²SCAN+rVV10": -1.544, "r²SCAN": -1.452, "PBEsol": -1.463, "LDA": -1.775, "one-shot HSE06": -1.401, "methods_agree_on_the_sign": "yes"}, "change_from_the_undoped_film_in_the_top's_vacuum_over_the_bottom's_eV": {"r²SCAN": -2.25, "PBEsol": -2.12, "LDA": -2.12}, "the_film's_own_edges_eV": {"r²SCAN+rVV10": {"top": {"ionisation_energy": 5.74, "electron_affinity": 1.98}, "bottom": {"ionisation_energy": 7.98, "electron_affinity": 4.21}, "gap": 3.77}, "one-shot HSE06": {"top": {"ionisation_energy": 6.51, "electron_affinity": 1.78}, "bottom": {"ionisation_energy": 8.74, "electron_affinity": 4.01}, "gap": 4.73}}, "r²SCAN+rVV10_sites": [{"what": "Ba", "depth_under_the_top_layer_A": -0.47, "coordination": 4.3, "bond_A": 2.608, "bader_charge_e": 1.6}, {"what": "O vacancy", "depth_under_the_top_layer_A": -1.01, "distances_to_those_before_A": [1.92]}]}, "in the second layer": {"search": "PET-MAD relaxed 595 starts, of which 58 left the phase, and r²SCAN+rVV10 relaxed 4. Of PET-MAD's starts, 23 came from the forms that like dopants or hosts take. The others ended +0.05, +0.06 and +0.17 eV from this one.", "r²SCAN+rVV10_change_in_the_bonds_far_from_them_A": 0.05, "that_change_in_each_layer_from_the_top_A": [0.93, 0.84, 0.23, 0.08, 0.03, 0.02], "solution_energy_eV_per_Ba": {"r²SCAN+rVV10": 0.554, "r²SCAN": 0.59, "PBEsol": 0.45, "LDA": 0.402, "one-shot HSE06": 0.589, "methods_agree_on_the_sign": "yes"}, "change_from_the_undoped_film_in_the_top's_vacuum_over_the_bottom's_eV": {"PBEsol": -0.46, "LDA": -0.46}, "the_film's_own_edges_eV": {"r²SCAN+rVV10": {"top": {"ionisation_energy": 7.64, "electron_affinity": 3.34}, "bottom": {"ionisation_energy": 8.12, "electron_affinity": 3.82}, "gap": 4.3}, "one-shot HSE06": {"top": {"ionisation_energy": 8.39, "electron_affinity": 2.88}, "bottom": {"ionisation_energy": 8.87, "electron_affinity": 3.37}, "gap": 5.51}}, "r²SCAN+rVV10_sites": [{"what": "Ba", "coordination": 6.6, "bond_A": 2.628, "bader_charge_e": 1.56}, {"what": "O vacancy", "depth_under_the_top_layer_A": -1.05, "distances_to_those_before_A": [3.49]}]}, "in the middle": {"search": "PET-MAD relaxed 659 starts, of which 266 left the phase, and r²SCAN+rVV10 relaxed 4. Of PET-MAD's starts, 16 came from the forms that like dopants or hosts take. The others ended -0.38 (out of the phase), -0.12 (out of the phase) and -0.12 (out of the phase) eV from this one.", "r²SCAN+rVV10_change_in_the_bonds_far_from_them_A": 0.11, "that_change_in_each_layer_from_the_top_A": [0.28, 0.53, 0.76, 0.24, 0.06, 0.03], "solution_energy_eV_per_Ba": {"r²SCAN+rVV10": 1.362, "r²SCAN": 1.456, "PBEsol": 1.185, "LDA": 1.009, "one-shot HSE06": 1.5, "methods_agree_on_the_sign": "yes"}, "change_from_the_undoped_film_in_the_top's_vacuum_over_the_bottom's_eV": {"PBEsol": -0.59, "LDA": -0.59}, "the_film's_own_edges_eV": {"r²SCAN+rVV10": {"top": {"ionisation_energy": 7.43, "electron_affinity": 3.7}, "bottom": {"ionisation_energy": 8.07, "electron_affinity": 4.34}, "gap": 3.73}, "one-shot HSE06": {"top": {"ionisation_energy": 8.19, "electron_affinity": 3.25}, "bottom": {"ionisation_energy": 8.82, "electron_affinity": 3.88}, "gap": 4.94}}, "r²SCAN+rVV10_sites": [{"what": "Ba", "depth_under_the_top_layer_A": 5.05, "coordination": 6.9, "bond_A": 2.58, "bader_charge_e": 1.55}, {"what": "O vacancy", "depth_under_the_top_layer_A": 4.07, "distances_to_those_before_A": [2.35]}]}}, "r²SCAN+rVV10_structure_with_the_dopants_in_the_top_layer": {"cell_A": [[10.259, 0.0, 0.0], [0.0, 5.234, 0.0], [0.0, 0.0, 29.4]], "fractional_positions": {"O": "0.7199 0.6920 0.7619; 0.6198 0.1609 0.7517; 0.9626 0.1984 0.7471; 0.4218 0.5926 0.7201; 0.9258 0.7173 0.6994; 0.2215 0.2479 0.6844; 0.7481 0.2698 0.6781; 0.1931 0.7441 0.6766; 0.6915 0.7776 0.6722; 0.4993 0.2866 0.6605; 0.9957 0.3099 0.6496; 0.4631 0.8109 0.6190; 0.9677 0.8153 0.6116; 0.2797 0.2555 0.5968; 0.7770 0.2686 0.5904; 0.2342 0.7441 0.5865; 0.7333 0.7575 0.5826; 0.5425 0.1963 0.5658; 0.0523 0.1815 0.5639; 0.5083 0.6947 0.5246; 0.0086 0.6877 0.5231; 0.3197 0.2450 0.5060; 0.8205 0.2479 0.5028; 0.2763 0.7568 0.4966; 0.7786 0.7576 0.4930; 0.5861 0.3059 0.4759; 0.0889 0.3106 0.4755; 0.5591 0.7948 0.4319; 0.0535 0.8031 0.4312; 0.3612 0.2505 0.4164; 0.8598 0.2590 0.4147; 0.3194 0.7416 0.4079; 0.8217 0.7538 0.4024; 0.1242 0.2027 0.3871; 0.6224 0.2229 0.3859; 0.1224 0.7363 0.3367; 0.6199 0.7818 0.3341; 0.8928 0.2595 0.3290; 0.3783 0.1851 0.3275; 0.3807 0.6961 0.3230; 0.8765 0.7653 0.3118; 0.1631 0.2912 0.2942; 0.6555 0.3380 0.2927; 0.1031 0.7896 0.2462; 0.3927 0.8378 0.2413; 0.6713 0.8323 0.2405; 0.9030 0.2897 0.2381", "Ba": "0.3744 0.0380 0.7399", "Zr": "0.7975 0.9883 0.7297; 0.6123 0.4897 0.7189; 0.0588 0.4452 0.7076; 0.3433 0.5298 0.6470; 0.8376 0.5617 0.6367; 0.1321 0.0268 0.6289; 0.6243 0.0592 0.6266; 0.3851 0.9569 0.5536; 0.8903 0.9639 0.5496; 0.1683 0.4578 0.5388; 0.6685 0.4607 0.5361; 0.4278 0.5445 0.4625; 0.9306 0.5413 0.4602; 0.2092 0.0407 0.4489; 0.7116 0.0495 0.4467; 0.4699 0.9561 0.3728; 0.9756 0.9604 0.3696; 0.2566 0.4438 0.3585; 0.7440 0.4793 0.3571; 0.2503 0.9342 0.2825; 0.0111 0.5168 0.2776; 0.5368 0.6503 0.2738; 0.7875 0.0700 0.2729"}}, "notes_on_the_results": {"doubts": ["With the host's own atoms put back, the film with the dopants in the second layer relaxes in PET-MAD to 0.41 eV over the undoped film, so its values probably include a lasting rearrangement of the host.", "The film with the dopants in the middle is only metastable. Another, in which the bonds far from them change by 0.35 Å, lies 0.38 eV a cell lower in r²SCAN+rVV10. No barrier towards the lower film was calculated, so this one may only rest on a shoulder on the way there.", "PET-MAD hasn't shown that the film with the dopants in the middle returns to its phase with the host's own atoms put back, so its values may include a lasting rearrangement of the host.", "With the dopants in the second layer, the O vacancy has ended at or partly at the top face, so the values there include its own segregation.", "The undoped film may have such a lower form too, whether or not its own record has found one, so this doesn't show that the dopants cause it."]}, "run_times": ["a crystal's r²SCAN+rVV10 relaxation in VASP, with steps from PET-MAD, 10 runs (12 to 24 atoms): 274 to 1,537 s each on 16 vCPUs (AMD EPYC, Intel Xeon).", "a search of the faces with the learned potential PET-MAD, 4 runs (36 to 72 atoms): 185 to 308 s each on 16 vCPUs (AMD EPYC, Intel Xeon).", "a film's r²SCAN+rVV10 relaxation in VASP, with steps from PET-MAD, 16 runs (36 to 72 atoms): 556 to 2,433 s each on 16 vCPUs (AMD EPYC, Intel Xeon).", "a crystal's r²SCAN+rVV10 relaxation in VASP, with steps from PET-MAD, 3 runs (2 to 12 atoms): 98 to 446 s each on 8 vCPUs (AMD EPYC, Intel Xeon).", "a search of the dopants' sites with the learned potential PET-MAD, 12 runs (71 atoms): 241 to 507 s each on 32 vCPUs (AMD EPYC, Intel Xeon).", "a search of the dopants' sites with the learned potential PET-MAD, 12 runs (71 atoms): 15 to 139 s each on 8 vCPUs (AMD EPYC, Intel Xeon).", "a film's single points in VASP, in r²SCAN+rVV10, r²SCAN, PBEsol and the LDA, with Bader's charges by critic2, 4 runs (71 to 72 atoms): 1,134 to 2,252 s each on 16 vCPUs (AMD EPYC).", "a film's one-shot HSE06 single point in VASP, after one in r²SCAN+rVV10, 4 runs (71 to 72 atoms): 854 to 1,255 s each on 16 vCPUs (AMD EPYC, Intel Xeon).", "a crystal's single points in VASP, in r²SCAN+rVV10, r²SCAN, PBEsol and the LDA, with Bader's charges by critic2, 2 runs (2 to 24 atoms): 71 to 558 s each on 8 vCPUs (AMD EPYC).", "a crystal's one-shot HSE06 single point in VASP, after one in r²SCAN+rVV10 (24 atoms): 138 s on 16 vCPUs (AMD EPYC).", "a crystal's one-shot HSE06 single point in VASP, after one in r²SCAN+rVV10, 2 runs (2 to 12 atoms): 39 to 197 s each on 8 vCPUs (AMD EPYC).", "a crystal's single points in VASP, in r²SCAN+rVV10, r²SCAN, PBEsol and the LDA, with Bader's charges by critic2 (12 atoms): 179 s on 16 vCPUs (AMD EPYC)."]}